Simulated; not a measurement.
{"formula": "C14H15N5O6", "space_group": "Pc", "property": "band gap", "method": {"name": "HSE06, without phonons or spin–orbit coupling, but for the values that name the coupling", "program": "dft", "known_error": ""}, "notes": ["Coordinates of k are in the reciprocal axes of the conventional cell."], "values": {"band_gap_eV": 2.52, "gap_type": "indirect", "valence_top_at": "zone-boundary point k = (0.5, 0.5, 0)", "conduction_bottom_at": "zone-boundary point k = (0.5, 0, 0)", "least_direct_gap_eV": 2.56, "least_direct_gap_at": "zone-boundary point k = (0.5, 0, 0)", "band_gap_with_spin_orbit_eV": 2.52}, "structure": {"cell": {"a": 15.222, "b": 6.347, "c": 8.165, "beta": 106.33}, "sites": [["C", "2a", 0, 0.0217, 0], ["C", "2a", 0.0244, 0.3609, 0.8891], ["C", "2a", 0.0521, 0.153, 0.9287], ["C", "2a", 0.0823, 0.5133, 0.8256], ["C", "2a", 0.3055, 0.399, 0.1358], ["C", "2a", 0.3079, 0.1832, 0.1387], ["C", "2a", 0.3693, 0.4596, 0.0496], ["C", "2a", 0.4063, 0.2757, 0.0069], ["C", "2a", 0.476, 0.2438, 0.9238], ["C", "2a", 0.6006, 0.1714, 0.3107], ["C", "2a", 0.6195, 0.1917, 0.7685], ["C", "2a", 0.6872, 0.0599, 0.7087], ["C", "2a", 0.9207, 0.1004, 0.0296], ["C", "2a", 0.9425, 0.4229, 0.9191], ["H", "2a", 0.0211, 0.1392, 0.5345], ["H", "2a", 0.043, 0.3525, 0.2606], ["H", "2a", 0.114, 0.0949, 0.9029], ["H", "2a", 0.1156, 0.437, 0.739], ["H", "2a", 0.1371, 0.4237, 0.4314], ["H", "2a", 0.2636, 0.4977, 0.1901], ["H", "2a", 0.3866, 0.3819, 0.5219], ["H", "2a", 0.5051, 0.3848, 0.8837], ["H", "2a", 0.5755, 0.2795, 0.6609], ["H", "2a", 0.6542, 0.3028, 0.8689], ["H", "2a", 0.7059, 0.2721, 0.1987], ["H", "2a", 0.7534, 0.4071, 0.6151], ["H", "2a", 0.8041, 0.3968, 0.0567], ["H", "2a", 0.8783, 0.0047, 0.0874], ["H", "2a", 0.9161, 0.4188, 0.3862], ["O", "2a", 0.2079, 0.116, 0.2883], ["O", "2a", 0.2668, 0.1502, 0.6856], ["O", "2a", 0.3682, 0.105, 0.0609], ["O", "2a", 0.571, 0.3355, 0.349], ["O", "2a", 0.7444, 0.1246, 0.6419], ["O", "2a", 0.7509, 0.4408, 0.0981], ["N", "2a", 0.2582, 0.0404, 0.208], ["N", "2a", 0.502, 0.0538, 0.9044], ["N", "2a", 0.5691, 0.9702, 0.3306], ["N", "2a", 0.672, 0.1458, 0.2387], ["N", "2a", 0.8922, 0.2977, 0.9885]], "relaxed_in": "r²SCAN+rVV10", "starting_structure": "a measured one from the Crystallography Open Database"}, "ground_state": {"method": "r²SCAN+rVV10", "program": "dft", "energy_above_hull_meV_per_atom": 324, "band_gap_eV": 1.87, "magnetic_order": "none"}, "notes_on_the_results": {"notes": ["Spin–orbit coupling doesn't change the gap in r²SCAN on this structure, and so is taken not to change HSE06's.", "The remaining notes are on the crystal's structure and ground state.", "Its volume ends 5% smaller than in the measured structure from which it began. The calculation leaves out thermal and zero-point expansion."]}, "run_times": {"this_property": ["HSE06 single point with band energies (80 atoms, 12 k-points, bands at 6 k-points): 54 s on 32 vCPUs (Intel Xeon).", "r²SCAN single point, 2 runs (80 atoms): 12 s (12 k-points) and 58 s (60 k-points) on 16 vCPUs (Intel Xeon).", "r²SCAN single point with band energies, 2 runs (80 atoms, 12 k-points): 29 s (bands at 16 k-points) and 52 s (bands at 43 k-points) on 16 vCPUs (Intel Xeon).", "r²SCAN+SOC single point with band energies (80 atoms, 12 k-points, with a search for the band edges over many further k-points): 5.8 min on 16 vCPUs (Intel Xeon).", "Together these used 2.7 vCPU-hours.", "Of these, the runs added for a study of the band edges with spin–orbit coupling (methods run: r²SCAN, r²SCAN+SOC) used 2.2 vCPU-hours.", "A calculation may also rest on runs that weren't added for it."]}}